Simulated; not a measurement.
{"formula": "NaTiVF6", "space_group": "C2/c", "property": "magnetic ground state among collinear orders", "method": {"name": "r²SCAN+U (U = 1.4 eV on Ti and 1 eV on V)", "program": "dft", "known_error": "On oxides and halides with a U in our tests, it told rightly whether a magnet has a net moment or is an antiferromagnet in 158 of 184, missed measured ordered moments by 0.3 μB on average, and gave an order to 10 of 11 that really have none. Its competing phases and elements may have used any of our builds. Put on one zero, their energies agreed within 0.13 meV per atom in nine of ten, but about one magnetic run in fifty ended in another state."}, "notes": ["The moments are spins alone, and a site's is that within a sphere whose radius is about 0.4 of its atom's shortest bond.", "The crystal's structure is within 0.1 Å of space group P-31c.", "In our tests on five chlorides and bromides, the gap in r²SCAN with a U was up to 1.5 eV too narrow. We have tested no fluoride, whose gap may be several eV too narrow.", "With a U, an order of the d orbitals can distort a crystal far more than it really does."], "caution": "Some of these results are doubtful; see the notes after them.", "values": {"magnetic_order": "ferrimagnetic", "kind_of_order_is_decided_in_this_method": false, "net_moment_μB_per_formula_unit": 2.0, "magnetisation_T": 0.2, "site_moments_μB": {"Ti": -0.72, "V": 2.26}, "list_of_orders": [{"order": "the ground state's order (spins opposed in all of the Ti–V pairs at 3.12 Å, all at 4.67 Å and none of the V–V pairs at 5.60 Å)", "energy_meV_per_magnetic_atom": -3.4}, {"order": "spins opposed in all of the Ti–V pairs at 3.12 Å, half at 4.67 Å and half of the V–V pairs at 5.60 Å", "energy_meV_per_magnetic_atom": -3.4}, {"order": "spins opposed in all of the Ti–V pairs at 3.12 Å, none at 4.67 Å and all of the V–V pairs at 5.60 Å", "energy_meV_per_magnetic_atom": -3.4}, {"order": "parallel spins", "energy_meV_per_magnetic_atom": 0}]}, "structure": {"cell": {"a": 5.394, "b": 9.384, "c": 9.399, "beta": 90.25}, "sites": [["Na", "4a", 0, 0, 0], ["Ti", "4e", 0, 0.3339, 0.25], ["V", "4e", 0, 0.6691, 0.25], ["F", "8f", 0.1435, 0.4937, 0.3602], ["F", "8f", 0.1642, 0.181, 0.3601], ["F", "8f", 0.1846, 0.1732, 0.8632]], "relaxed_in": "r²SCAN+U (U = 1.4 eV on Ti and 1 eV on V)", "starting_structure": "a calculated one from the Alexandria database"}, "ground_state": {"method": "r²SCAN+U", "program": "dft", "energy_above_hull_meV_per_atom": 38}, "notes_on_the_results": {"notes": ["By their coarse meshes of k-points, the list's energies can be several meV off.", "The crystal's relaxation began in space group P-31c with 18 atoms in the primitive cell, and didn't keep that symmetry.", "The magnetic order is undecided, since the lowest states are too close to rank with confidence. One of them has opposed spins and no net moment, and the values are for another. Spins are opposed in all of the Ti–V pairs at 3.11 Å and in all at 3.14 Å.", "This is the lowest state found from 21 collinear starts. The list's distances and energies, per Ti or V atom, are from rougher runs with fewer k-points, on the structure relaxed from parallel spins. With the two compared states relaxed and with the full k-points, this state lies 3.9 meV per Ti or V atom below parallel spins. The list leaves out further states, from −2.9 up.", "The electrons with a U may settle in several states, and this is the lowest that a search found in this cell. The orbitals with a U have less symmetry than the starting structure, and the atoms were free to follow. A run that starts from free atoms' orbitals, with high parallel spins, ends instead in a metal. That lies 52 meV per atom above the lowest state that a search of the orbitals finds, with both on a starting guess that a learned potential had relaxed and DFT hadn't."]}}